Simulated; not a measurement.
{"formula": "CuCoCrO4", "space_group": "P4_122", "property": "magnetic ground state among collinear orders", "method": {"name": "r²SCAN+U (U = 2.3 eV on Co and 1 eV on Cr)", "program": "dft", "known_error": "On oxides and halides with a U in our tests, it told rightly whether a magnet has a net moment or is an antiferromagnet in 158 of 184, missed measured ordered moments by 0.3 μB on average, and gave an order to 10 of 11 that really have none. Its competing phases and elements may have used any of our builds. Put on one zero, their energies agreed within 0.13 meV per atom in nine of ten, but about one magnetic run in fifty ended in another state."}, "notes": ["The moments are spins alone, and a site's is that within a sphere whose radius is about 0.4 of its atom's shortest bond.", "A label such as O1 counts that element's sites, in the structure's order.", "r²SCAN binds monovalent Cu in oxides too weakly against divalent Cu and the metal, by about 0.1 eV for each Cu atom in our test against measurement. So it makes Cu₂O unstable against CuO and Cu, though the real one is stable."], "caution": "Some of these results are doubtful; see the notes after them.", "values": {"magnetic_order": "ferrimagnetic", "kind_of_order_is_decided_in_this_method": true, "net_moment_μB_per_formula_unit": 4.0, "magnetisation_T": 0.65, "site_moments_μB": {"Cu": -0.94, "Co": 2.42, "Cr": 2.39, "O1": -0.23, "O2": -0.1}, "list_of_orders": [{"order": "the ground state's order (spins opposed in none of the Cu–Cu pairs at 2.93 Å, all of the Cr–Cu pairs at 2.95 Å, all of the Co–Cu pairs at 3.44 Å and none of the Co–Co pairs at 3.61 Å)", "energy_meV_per_magnetic_atom": -105}, {"order": "spins opposed in none of the Cu–Cu pairs at 2.93 Å, all of the Cr–Cu pairs at 2.95 Å, 3/4 of the Co–Cu pairs at 3.44 Å and half of the Co–Co pairs at 3.61 Å", "energy_meV_per_magnetic_atom": -102}, {"order": "spins opposed in none of the Cu–Cu pairs at 2.93 Å, all of the Cr–Cu pairs at 2.95 Å, half of the Co–Cu pairs at 3.44 Å and all of the Co–Co pairs at 3.61 Å", "energy_meV_per_magnetic_atom": -98}, {"order": "Cr opposed to Cu and Co (spins opposed in none of the Cu–Cu pairs at 2.93 Å, all of the Cr–Cu pairs at 2.95 Å, none of the Co–Cu pairs at 3.44 Å and none of the Co–Co pairs at 3.61 Å)", "energy_meV_per_magnetic_atom": -85}, {"order": "Co opposed to Cu and Cr (spins opposed in none of the Cu–Cu pairs at 2.93 Å, none of the Cr–Cu pairs at 2.95 Å, all of the Co–Cu pairs at 3.44 Å and none of the Co–Co pairs at 3.61 Å)", "energy_meV_per_magnetic_atom": -67}, {"order": "spins opposed in all of the Cu–Cu pairs at 2.93 Å, half of the Cr–Cu pairs at 2.95 Å, half of the Co–Cu pairs at 3.44 Å and half of the Co–Co pairs at 3.61 Å", "energy_meV_per_magnetic_atom": -67}, {"order": "parallel spins", "energy_meV_per_magnetic_atom": 0}]}, "structure": {"cell": {"a": 5.873, "c": 8.312}, "sites": [["Cu", "4a", 0, 0.2475, 0], ["Co", "4c", 0.2504, 0.2504, 0.375], ["Cr", "4b", 0.5, 0.2467, 0], ["O", "8d", 0.0215, 0.2528, 0.76], ["O", "8d", 0.2525, 0.477, 0.9877]], "relaxed_in": "r²SCAN+U (U = 2.3 eV on Co and 1 eV on Cr)", "starting_structure": "a calculated one from the Open Quantum Materials Database"}, "ground_state": {"method": "r²SCAN+U", "program": "dft", "energy_above_hull_meV_per_atom": 18}, "notes_on_the_results": {"notes": ["By their coarse meshes of k-points, the list's energies can be several meV off.", "One compound that might be among its lowest competing phases, Cu₅Co₁₉O₃₂ (structure by analogy, space group R3m, with 56 atoms in its primitive cell), went uncalculated, so the energy above the hull may be too low.", "Spins are opposed in all of the Cr–Cu pairs at 2.94 Å and in none of the Cr–Cr pairs at 2.96 Å.", "This is the lowest state found from 59 collinear starts. The list's distances and energies, per Cu or Co or Cr atom, are from rougher runs with fewer k-points, on the structure relaxed from parallel spins. With the two compared states relaxed and with the full k-points, this state lies 109 meV per Cu or Co or Cr atom below parallel spins. The list leaves out further states, from −97 up.", "The electrons with a U may settle in several states, and this is the lowest that a search found in this cell.", "The crystal has moments on Cu, which has no U, and in our tests on such compounds so narrow a gap in r²SCAN+U was typically a seventh of HSE06's."]}}